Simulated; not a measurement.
{"formula": "Sr2B2S5", "space_group": "P1", "property": "refractive index and optical absorption", "method": {"name": "r²SCAN+rVV10 by independent particles, moved to HSE06's gap, without excitons, local fields, phonons or spin–orbit coupling", "program": "dft", "known_error": "In our tests on 54 crystals with direct gaps over 1.2 eV, it missed the refractive index measured below the gap by 3% on average, while Abbe numbers were about a quarter too high, and absorption near the edge was often only half the measured."}, "notes": ["Local fields, which are strong in a molecule or a molecular ion, would lower the index most along its bonds, and can halve the birefringence.", "The onsets share the error of HSE06's gap. In our tests on 150 semiconductors to which it gave 1 to 4 eV, HSE06 missed the measured gap by 0.3 eV on average, and was up to about 1 eV too narrow in ionic ones.", "Coordinates of k are in the reciprocal axes of the conventional cell.", "The remaining notes are on the crystal's structure and ground state.", "The gap in r²SCAN+rVV10 is typically 20 to 30% too narrow, by our tests."], "structure": {"cell": {"a": 5.571, "b": 6.089, "c": 7.949, "alpha": 100.59, "beta": 106.74, "gamma": 113.4}, "sites": [["Sr", "1a", 0, 0, 0], ["Sr", "1a", 0.3558, 0.8007, 0.4307], ["B", "1a", 0.2128, 0.2669, 0.5973], ["B", "1a", 0.2888, 0.6614, 0.9748], ["S", "1a", -0.0006, 0.9701, 0.6177], ["S", "1a", -0.029, 0.4783, 0.0048], ["S", "1a", 0.3414, 0.2895, 0.4144], ["S", "1a", 0.3698, 0.5913, 0.7661], ["S", "1a", 0.5559, 0.971, 0.1396]], "relaxed_in": "r²SCAN+rVV10", "starting_structure": "a calculated one from the Alexandria database"}, "values": {"refractive_index_at_long_wavelengths": 2.04, "electronic_permittivity": 4.16, "refractive_index_at_589_nm": 2.12, "refractive_index_at_589_nm_by_polarisation": {"at 41° from a": 1.92, "at 46° from b": 2.19, "at 26° from c": 2.23}, "birefringence_at_long_wavelengths": 0.27, "birefringence_at_589_nm": 0.317, "abbe_number": 18, "onset_of_direct_absorption_at_1_per_μm_eV": 3.72, "onset_above_band_gap_eV": 0.07, "onset_of_direct_absorption_at_10_per_μm_eV": 4.12, "direct_absorption_at_589_nm_per_μm": 0, "efficiency_of_an_ideal_solar_cell_0.5_μm_thick_by_direct_absorption_percent": 0.4}, "ground_state": {"method": "r²SCAN+rVV10", "program": "dft", "energy_above_hull_meV_per_atom": 80, "magnetic_order": "none"}, "notes_on_the_results": {"notes": ["Every transition is moved up by 0.71 eV, which makes the least direct gap 3.71 eV, as in HSE06. The band gap in HSE06 is 3.65 eV, and without phonons nothing is absorbed between the two.", "The transition across r²SCAN+rVV10's least direct gap, at a point near k = (0.15, 0.02, −0.01), is weak: its Kane energy 2|p|²/m is 0.43 eV, as a mean over polarisations. The first transition at that point whose mean Kane energy is 1 eV or more lies 2.19 eV higher.", "Some polarisation reaches 1 per μm at 3.71 eV, and at 3.96 eV all of them do, a spread of 0.25 eV. The first polarisation lies at 28° from c and the last at 33° from b, 89° apart.", "Up to 11 eV, the mean ε₂, smoothed, has a peak of 5.7 at 7.9 eV."]}, "run_times": {"this_property": ["HSE06 single point with band energies (9 atoms, 48 k-points, bands at 8 k-points): 24 s on 16 vCPUs (AMD EPYC).", "r²SCAN+rVV10 single point with independent-particle optics, 2 runs (9 atoms, 75 k-points): 41 s (1 k-point for the optics, 29 empty bands) and 4.0 min (52 empty bands) on 4 vCPUs (AMD EPYC).", "Together these used 25 vCPU-minutes."]}}